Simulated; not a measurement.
{"formula": "Nb3Sb2Te5", "space_group": "I-43m", "property": "point defect", "of": {"defect": "N on Te's site", "site": ["Te", "12d", 0.25, 0.5, 0]}, "method": {"name": "r²SCAN supercell at one k-point, searched from several starting structures in PBEsol, corrected for its size, and set against HSE06's band edges", "program": "VASP 6.6.1, with our DFT code for the band edges and the permittivity, and pydefect 0.10.1 for the correction", "known_error": "Twenty-four acceptors' levels were 0.26 eV from measured ones on average, and mostly too deep; formation energies were 0.5 eV off for Schottky and Frenkel pairs, nearly all in halides, and a like calculation of neutral oxygen vacancies was 0.8 eV off."}, "notes": ["N₂ is taken as no richer than at 1000 K and 1 bar, and all else is at 0 K."], "caution": "Some of these results are doubtful; see the notes after them.", "values": {"host_band_gap_eV": 1.25, "stable_charges": [0, -1], "further_charges_may_be_stable": true, "transition_levels": [{"charges": "0/-1", "above_valence_band_eV": 0.81, "below_conduction_band_eV": 0.44}], "formation_energy_with_fermi_level_at_valence_band_top_eV": {"+2": 5.08, "0": 4.44, "-1": 5.24}, "formation_energy_with_fermi_level_in_mid_gap_eV": 4.44, "growth_for_these_energies": {"favours_the_defect": "most", "chemical_potentials_from_elements_at_0_K_eV": {"N": -1.71, "Te": -0.36}, "in_equilibrium_with": ["the phases into which the crystal would decompose, in its place", "elemental Sb", "solid Nb₃SbTe₆ (structure by analogy)", "solid NbN from the Materials Project"]}, "unpaired_electrons": {"0": 1, "-1": 0}, "capture_of_a_carrier": {"charge_before": -1, "captures": "hole", "zero_phonon_line_eV": 0.81, "relaxation_energy_eV": 0.04, "mean_phonon_energy_meV": null, "huang_rhys_factor": null, "classical_barrier_to_nonradiative_capture_eV": null, "emission_peak_if_radiative_eV": 0.77, "emission_width_at_300_K_eV": 0.11}}, "structure": {"cell": {"a": 9.892}, "sites": [["Nb", "12e", 0.3429, 0, 0], ["Sb", "8c", 0.1659, 0.1659, 0.1659], ["Te", "8c", 0.3368, 0.3368, 0.3368], ["Te", "12d", 0.25, 0.5, 0]], "relaxed_in": "r²SCAN", "starting_structure": "a calculated one from the Materials Project"}, "ground_state": {"method": "r²SCAN", "program": "our DFT code", "energy_above_hull_meV_per_atom": 6, "magnetic_order": "none"}, "notes_on_the_results": {"notes": ["Charges from +3 to −1 were calculated, in a supercell of 60 atoms whose images lie 9.9 Å apart. There, at one mean-value k-point, away from Γ, VASP relaxed 15 defect structures with PBEsol, and then, with r²SCAN, the best at each charge that the defect held. A relaxation stops, often at its first step in the second functional, once it is predicted to gain under 4 meV more in the first or 8 meV in the second, and that gain is counted. One that runs out of steps may have up to 50 meV left. The size correction (after Kumagai and Oba) uses a static permittivity of 24. Of two sites it is on the one that is lowest at a charge of −1, by 0.81 eV in PBEsol. Its other charges were started only there, and on another site its levels may differ.", "Aligned by the mean electrostatic potential, HSE06's valence-band top lies 0.21 eV below r²SCAN's, and its conduction-band bottom 0.01 eV below r²SCAN's, whose gap is 1.05 eV with the supercell's settings. These values leave out spin–orbit coupling, which narrows the ground state's gap by 0.08 eV. Unless it is said below, a deep level stays put while those edges move, so its depth changes by that edge's shift.", "It isn't clear whether one of its orbitals shifts with a band edge from r²SCAN to HSE06, which leaves its donor level (between 0.76 and 1.25 eV below the conduction-band bottom) unsettled.", "At a charge of −1, it has 2 Nb at 1.96 Å and 2 Te at 2.89 Å, where Te had 4 Nb at 2.92 Å and 4 Te at 3.50 Å (of which 2 Nb are now 4.03 Å away and 2 Te are now 4.29 Å away), and lies 1.2 Å off the site. At a charge of 0, with one unpaired electron and 59% of the atoms' spin on two Nb, it has 2 Nb at 1.94 Å and 2 Te at 2.87 Å, where Te had 4 Nb at 2.92 Å and 4 Te at 3.50 Å (of which 2 Nb are now 4.08 Å away and 2 Te are now 4.33 Å away), and lies 1.2 Å off the site.", "At a charge of +3 it or the atoms near it can rearrange, but the best such structure that was found misses being stable by 0.73 eV where it comes nearest: it has 3 Nb at 1.82 to 3.09 Å and 3 Te at 3.20 to 3.49 Å, where Te had 4 Nb at 2.92 Å and 4 Te at 3.50 Å (of which 1 Nb is now 3.32 Å away and 1 Te is now 3.84 Å away), and lies 0.5 Å off the site.", "These energies put the crystal 6 meV per atom above its competing phases of other formulas, which is within the functional's error, so it is taken as level with them, which narrows the chemical potentials' range or fixes them.", "At a charge of −1 the defect can capture a hole from the valence-band top, which frees 0.81 eV. The atoms then move, by 0.8 amu^½ Å in mass-weighted distance, and give 0.04 eV to phonons, so the emission peaks at 0.77 eV. They relax too little within the cell for the phonons' energy to be told from noise, but by a classical estimate the band is 0.11 eV wide at half its height at 300 K. As it came, that energy is 34 meV, for a Huang–Rhys factor of 1.2, which is only for information. The two states' parabolas cross 3.5 eV up, which is the classical barrier to capture without light. Any error in HSE06's gap passes into these energies. With so little relaxation the barrier can't be told from noise either. In our tests in GaN, this method's emission peaks were 0.15 to 0.9 eV too low.", "These further numbers aren't settled. A state at a charge of +1 isn't counted, since a carrier is too loosely held for this method to be trusted on its energy. If it is counted, then by r²SCAN's own states, at +3, +2, +1, 0 and −1, (+1/0) lies 0.08 eV above the valence-band top. A carrier in a wide orbital is counted from its band edge there, and moves with it from r²SCAN to HSE06. The energy of so spread a hole depends on the cell. At its one k-point, the perfect crystal's highest filled level lies 0.10 eV below the valence-band top.", "These numbers aren't settled, and are only for information. With the Fermi level at the valence-band top, the formation energy came out at 5.16 eV at a charge of +3.", "At a charge of +2, where it isn't stable, the last carriers may be the band's own, which only so small a cell holds near the defect. Only the nearest neighbours are listed, so longer bonds may be left out.", "The remaining notes are on the crystal's structure and ground state.", "Without spin–orbit coupling, a narrow gap in r²SCAN of a compound of Sb, Te, Hg or Tl can be too wide as well as too narrow."]}, "run_times": {"this_property": ["Our DFT code, HSE06 single point with band energies (20 atoms, 32 k-points, bands at 4 k-points): 3.6 min on 16 vCPUs (AMD EPYC).", "Our DFT code, r²SCAN single point with band energies (20 atoms, 4×4×4 k-mesh, bands at 4 k-points): 28 s on 4 vCPUs (AMD EPYC).", "Our DFT code, r²SCAN DFPT Γ-point phonons, permittivity and Born charges with their ground state (20 atoms, 4×4×4 k-mesh, further k-points of its own for the field's response): 3.5 min on 16 vCPUs (AMD EPYC).", "pydefect, finite-size charge corrections, 18 runs: 2 to 4 s each on 4 vCPUs, summing to 42 s.", "Its runs, timed or not, include those on the perfect crystal, and any on an element, but not those behind its hull of competing phases."]}}